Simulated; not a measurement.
{"case": "Ga in place of Si at the interface of NiSi(001) on Si(001)", "method": "The results below are calculated by density functional theory, and not measured. Each follows the name of its functional. The learned potential PET-MAD relaxed 308 starting structures. From its lowest, undistorted sites and displacements of the best, r²SCAN in our DFT code (PAW, 500 eV, Gaussian smearing of 0.1 eV) relaxed 35 to 0.02 eV/Å on a shifted 3×2 k-mesh, and gave the listed sites' values on 5×4. The slab has a dipole correction. Its two ends are held, at the distance that PET-MAD's relaxation or else the clean cell gave, unless r²SCAN's stress across it was over 0.3 GPa and so reset that. HSE06, also in our DFT code, ran on the whole cell at r²SCAN's structures. Its value is its difference from r²SCAN on 3×2, added to r²SCAN's. Taking that on 2×2 instead moves the energies and shifts that are given by up to 0.04 eV. For 1 of HSE06's sites our DFT code warned that a state with a gap or unpaired electrons might lie lower, which wasn't pursued. Band edges are the bulk crystal's in the same functional, placed in the cell by the potential at its atoms. For the lower density, only each region's lowest site, and any undistorted rival of a distorted one, were relaxed again by r²SCAN in a wider cell, with spin where they had it and values on 2×3. The meshes leave a change of under about 0.03 eV between the densities unresolved. A site has spin only where a moment is given. Nothing has spin–orbit coupling.", "check_against_measurements": "This method failed its check against measurements: r²SCAN missed 14 segregation and partition energies at silicides and germanides by 0.46 eV (root mean square), against 0.28 eV for guessing zero, though nearly all of those rest on one study each and about half weren't at equilibrium. Its shifts at the lowest site missed 22 measured changes in the effective barrier, mostly at unknown densities of dopant, by 0.26 eV, against 0.29 eV for guessing no change, and had the right sign for only 11 of the 15 that were 0.1 eV or more. No measurement tested the segregation energy from the semiconductor's interior, which site is lowest, the barriers themselves, or any value in HSE06 or at the lower density.", "numerical_checks": "In 24 cases at contacts, r²SCAN single points in VASP came within 0.08 eV of our DFT code's for one segregation energy each and any shift, and a finer k-mesh moved those by up to 0.04 eV. A longer search found no lower site for that energy but for a form of Se in Si that only a dense sheet can take. A slab thinner by a fifth moved four dopants' energies at one contact by up to 0.07 eV from the semiconductor's interior and 0.13 eV from the metal's.", "limits": "This is one ordered interface at 0 K, with one dopant atom in each cell. It has no steps, dislocations, vacancies, clusters or second phases, which can dominate a real sample, and nothing tests whether so much of the dopant would dissolve.", "interface": "Calculated figures here are r²SCAN's, unless another method is named. NiSi (MnP type, space group Pnma, with a = 5.11, b = 3.35 and c = 5.57 Å before straining) is laid with its (001) face on Si(001), and its [2 1 0] direction along the semiconductor's [0 1 0]. The semiconductor has r²SCAN's own lattice, and the contact is strained to fit it, by +1.3% along that direction and +2.7% across it, with a shear strain of 0.5%. That leaves it under a mean tension of 3.5 GPa, which a relaxed film lacks. That stress lowers a dopant's energy inside the contact by about 0.11 eV for each 5 Å³ that it adds, and does the opposite for one that shrinks the crystal. This orientation was picked because it fits a small cell, and needn't be the one in which a real film grows. The Si ends in a plane of 5 Si (a whole one has 6), with 1 bond between those atoms. The next plane has 1 Ni, and the one over it 6 Si. At the interface, 1 Si and 1 Ni lie off the contact's own sites, and are counted with it. The bonds from the semiconductor to the contact, up to 1.2 times the sum of the covalent radii, are 8 Si–Ni of 2.30 to 2.79 Å and 7 Si–Si of 2.32 to 2.61 Å. The slab has 30 Å of the semiconductor under 17 Å of the contact. The contact's far face is held on the strained crystal's sites, and is bare. Hydrogen closes every bond of the semiconductor's far face. The learned potential PET-MAD searched over where each crystal ends and how the two lie, with single atoms of Ni and Si added or removed, and r²SCAN relaxed 10 of its lowest structures. The lowest of those was taken. Short anneals with that potential then found no lower arrangement of the same atoms, and in r²SCAN another is only 0.07 eV higher. The search may have missed a lower structure, and kept only abrupt ones, so any mixing or further reaction of the two crystals is left out. The structure wasn't compared with a measured one.", "definitions": "The segregation energy is that of the cell with Ga on the lowest site found at the interface, less that with it on the lowest found in one side's interior, both in place of Si. It is negative where the dopant prefers the interface, which reaches from about 3.4 Å under the boundary to 3.7 Å over it. The boundary is the height at which Si, below, meets NiSi. The energies in sites count from that lowest site at the interface. Every cell is neutral and has one dopant, so in an interior too the dopants form a sheet. Its carriers can pass to the other side, 1 to 2 nm away, so that reference isn't a bulk crystal's at a set Fermi level. The shift is the doped cell's barrier for electrons less the clean cell's, from the electrostatic potential at the deep atoms of each side, so that it includes any band bending in the first 1 to 2 nm. The barrier for holes changes by as much the other way. A barrier lies between the Fermi level and a band edge of bulk Si, and is negative where the Fermi level is in that band. Ga was also tried in place of Ni or as an interstitial, with DFT only where the potential put that near the lowest. Sites that replace different atoms are compared at the chemical potentials that the crystals Si and NiSi set.", "warnings": ["In r²SCAN the fit leaves NiSi under a mean tension of 3.5 GPa, which can move a misfitting dopant's energy there by tenths of an eV from a relaxed film's.", "Some of these results are doubtful; see the notes after them."], "dopant_density_in_1e14_per_cm2": 1.12, "segregation_energy_eV": {"from the interior of Si": {"r2SCAN": -1.0, "HSE06": -1.47}, "from the interior of NiSi": {"r2SCAN": -0.33, "HSE06": -0.55}}, "electron_barrier_shift_eV": {"r2SCAN": -0.05, "HSE06": -0.07}, "lowest_site_at_the_interface": {"relaxed_in": "r2SCAN", "place": "the second atomic layer of NiSi", "sort": "in place of Si", "height_over_the_boundary_A": 0.4, "neighbours": "3 Ni at 2.23 to 2.43 Å and 1 Si at 2.39 Å", "replaces_atom": 132, "moved_off_that_site_A": 1.1}, "partition_energy_eV": {"inside NiSi less inside Si": {"r2SCAN": -0.66, "HSE06": -0.92}}, "barriers_eV": {"r2SCAN": {"clean": {"for electrons": 0.67, "for holes": 0.11}, "doped": {"for electrons": 0.62, "for holes": 0.16}}, "HSE06": {"clean": {"for electrons": 0.9, "for holes": 0.25}, "doped": {"for electrons": 0.83, "for holes": 0.32}}}, "at_a_lower_density_in_r2SCAN": {"dopant_density_in_1e14_per_cm2": 0.56, "segregation_energy_eV": {"from the interior of Si": -1.05, "from the interior of NiSi": -0.35}, "electron_barrier_shift_eV": -0.02, "neighbours_at_the_interface": "3 Ni at 2.24 to 2.44 Å and 1 Si at 2.39 Å"}, "sites": [{"relaxed_in": "r2SCAN", "place": "the interior of Si", "sort": "in place of Si", "height_over_the_boundary_A": -13.6, "neighbours": "4 Si at 2.38 to 2.39 Å", "replaces_atom": 74, "counts_as_the_interface": false, "energy_eV": {"r2SCAN": 1.0, "HSE06": 1.47}, "raises_the_upper_ends_levels_against_the_lowers_by_eV": {"r2SCAN": -0.12}}, {"relaxed_in": "r2SCAN", "place": "the seventh atomic layer of Si", "sort": "in place of Si", "height_over_the_boundary_A": -8.2, "neighbours": "4 Si at 2.39 to 2.40 Å", "replaces_atom": 96, "counts_as_the_interface": false, "energy_eV": {"r2SCAN": 0.94}}, {"relaxed_in": "r2SCAN", "place": "the third atomic layer of Si", "sort": "in place of Si", "height_over_the_boundary_A": -2.6, "neighbours": "4 Si at 2.41 to 2.48 Å", "replaces_atom": 148, "counts_as_the_interface": true, "energy_eV": {"r2SCAN": 0.6, "HSE06": 0.93}, "electron_barrier_shift_eV": {"r2SCAN": 0.08, "HSE06": 0.18}}, {"relaxed_in": "r2SCAN", "place": "the first atomic layer of Si", "sort": "in place of Si", "height_over_the_boundary_A": 0.1, "neighbours": "3 Si at 2.44 to 2.68 Å and 1 Ni at 2.54 Å", "replaces_atom": 138, "counts_as_the_interface": true, "energy_eV": {"r2SCAN": 0.19}, "electron_barrier_shift_eV": {"r2SCAN": -0.02}}, {"relaxed_in": "r2SCAN", "place": "the second atomic layer of NiSi", "sort": "in place of Si", "height_over_the_boundary_A": 0.4, "neighbours": "3 Ni at 2.23 to 2.43 Å and 1 Si at 2.39 Å", "replaces_atom": 132, "moved_off_that_site_A": 1.1, "counts_as_the_interface": true, "energy_eV": {"r2SCAN": 0.0, "HSE06": 0.0}, "electron_barrier_shift_eV": {"r2SCAN": -0.05, "HSE06": -0.07}}, {"relaxed_in": "r2SCAN", "place": "the second atomic layer of NiSi", "sort": "in place of Si", "height_over_the_boundary_A": 1.2, "neighbours": "4 Ni at 2.36 to 2.61 Å and 1 Si at 2.52 Å", "replaces_atom": 185, "counts_as_the_interface": true, "energy_eV": {"r2SCAN": 0.16}, "electron_barrier_shift_eV": {"r2SCAN": 0.0}}, {"relaxed_in": "r2SCAN", "place": "the second atomic layer of NiSi", "sort": "in place of Si", "height_over_the_boundary_A": 1.3, "neighbours": "4 Ni at 2.39 to 2.50 Å and 1 Si at 2.54 Å", "replaces_atom": 177, "counts_as_the_interface": true, "energy_eV": {"r2SCAN": 0.14}, "electron_barrier_shift_eV": {"r2SCAN": -0.01}}, {"relaxed_in": "r2SCAN", "place": "the second atomic layer of NiSi", "sort": "in place of Si", "height_over_the_boundary_A": 1.4, "neighbours": "5 Ni at 2.35 to 2.50 Å", "replaces_atom": 169, "counts_as_the_interface": true, "energy_eV": {"r2SCAN": 0.1, "HSE06": 0.29}, "electron_barrier_shift_eV": {"r2SCAN": -0.01, "HSE06": -0.02}}, {"relaxed_in": "r2SCAN", "place": "the interior of NiSi", "sort": "in place of Si", "height_over_the_boundary_A": 8.5, "neighbours": "6 Ni at 2.37 to 2.48 Å", "replaces_atom": 243, "counts_as_the_interface": false, "energy_eV": {"r2SCAN": 0.33, "HSE06": 0.55}}, {"relaxed_in": "r2SCAN", "place": "the interior of NiSi", "sort": "in place of Si", "height_over_the_boundary_A": 8.5, "neighbours": "6 Ni at 2.36 to 2.47 Å", "replaces_atom": 259, "counts_as_the_interface": false, "energy_eV": {"r2SCAN": 0.36}}], "change_in_an_electrons_potential_energy": {"about": "In r²SCAN, with the dopant on that lowest site: the median over the other atoms in slices of 4 Å, against the deep atoms of Si.", "height_over_the_boundary_A": [-29, -26, -22, -18, -14, -10, -5, -2, 2, 6, 10, 14, 16], "eV": [0.0, 0.0, 0.0, 0.0, 0.0, 0.0, -0.01, 0.02, 0.05, 0.05, 0.05, 0.05, 0.05]}, "structures": {"about": "Cartesian positions in Å, both relaxed in r²SCAN. The doped one has the lowest site at the interface, and began from PET-MAD's relaxed structure. Atoms count from 1.", "cell": [[3.8496, 7.6993, 0.0], [-7.6993, 7.6993, 0.0], [0.0, 0.0, 60.9708]], "boundary_z": 37.75, "held_atoms": [1, 2, 9, 10, 17, 18, 25, 26, 33, 34, 41, 42, 49, 50, 51, 52, 53, 54, 55, 56, 57, 58, 59, 60, 204, 205, 206, 207, 220, 221, 222, 223, 236, 237, 238, 239, 252, 253, 254, 255, 268, 269, 270, 271], "clean": ["Si 3.535 7.681 7.873", "Si 0.033 1.907 9.158", "Si -5.745 5.756 10.518", "Si -5.783 7.681 11.877", "Si -0.008 11.530 13.237", "Si -3.854 5.755 14.597", "Si 1.920 9.605 15.958", "Si -1.929 3.830 17.319", "Si -0.315 3.832 7.873", "Si 0.033 5.756 9.159", "Si -5.746 9.605 10.518", "Si 1.917 3.831 11.877", "Si -3.858 7.680 13.237", "Si -3.854 9.605 14.598", "Si -1.929 5.755 15.958", "Si -1.929 7.679 17.318", "Si -0.315 7.681 7.873", "Si 0.033 9.606 9.159", "Si 1.954 5.756 10.518", "Si 1.917 7.681 11.877", "Si -3.858 11.530 13.237", "Si -3.854 13.454 14.597", "Si -1.929 9.605 15.958", "Si -1.929 11.529 17.319", "Si -0.315 11.531 7.873", "Si -3.817 5.756 9.159", "Si -1.896 1.906 10.518", "Si -1.933 3.831 11.877", "Si 3.842 7.680 13.237", "Si -0.005 1.906 14.597", "Si -1.930 13.454 15.958", "Si -5.779 7.679 17.318", "Si -4.165 7.681 7.873", "Si -3.817 9.606 9.159", "Si -1.896 5.756 10.518", "Si -1.933 7.681 11.877", "Si -0.008 3.831 13.237", "Si -0.005 5.755 14.597", "Si -5.779 9.605 15.958", "Si -5.779 11.529 17.319", "Si -4.164 11.531 7.873", "Si -3.816 13.456 9.159", "Si -1.896 9.605 10.518", "Si -1.933 11.530 11.877", "Si -0.008 7.680 13.237", "Si -0.005 9.605 14.598", "Si 1.920 5.755 15.958", "Si 1.920 7.679 17.318", "H 2.062 7.680 7.670", "H -7.448 7.681 6.500", "H 0.252 3.832 6.500", "H -1.788 3.831 7.670", "H -1.788 7.683 7.670", "H 0.252 7.680 6.501", "H -1.788 11.531 7.670", "H -3.599 3.832 6.500", "H -5.638 7.681 7.670", "H -3.597 7.682 6.500", "H -5.637 11.531 7.671", "H -3.597 11.531 6.501", "Si -3.854 15.378 18.679", "Si -0.004 1.904 20.039", "Si -1.928 13.454 21.402", "Si -5.778 7.680 22.763", "Si -0.003 11.527 24.118", "Si -3.856 5.751 25.477", "Si 1.924 9.603 26.849", "Si -1.931 3.830 28.212", "Si -3.853 15.369 29.562", "Si -0.005 3.830 18.680", "Si -0.004 5.755 20.040", "Si -5.779 9.603 21.399", "Si -5.778 11.527 22.759", "Si -3.853 7.681 24.125", "Si -3.852 9.607 25.487", "Si -1.932 5.746 26.836", "Si -1.925 7.673 28.185", "Si -0.009 3.836 29.577", "Si -0.004 7.679 18.678", "Si -0.004 9.603 20.039", "Si 1.921 5.755 21.402", "Si 1.921 7.679 22.764", "Si -3.852 11.526 24.119", "Si -3.852 13.449 25.479", "Si -1.923 9.611 26.846", "Si -1.925 11.536 28.213", "Si -0.003 7.657 29.543", "Si -0.004 11.529 18.680", "Si -3.854 5.755 20.040", "Si 1.921 9.602 21.400", "Si -1.928 3.829 22.758", "Si -3.853 15.379 24.125", "Si -0.003 1.907 25.485", "Si -1.929 13.452 26.841", "Si -5.780 7.679 28.197", "Si -0.003 11.531 29.582", "Si -3.854 7.679 18.678", "Si -3.854 9.603 20.039", "Si -1.929 5.756 21.401", "Si -1.928 7.680 22.763", "Si -0.004 3.827 24.118", "Si -0.004 5.748 25.481", "Si -5.779 9.610 26.848", "Si -5.777 11.531 28.218", "Si -3.848 7.685 29.541", "Si -3.854 11.529 18.680", "Si -3.853 13.454 20.041", "Si -1.929 9.602 21.399", "Si -1.928 11.526 22.758", "Si -0.003 7.679 24.126", "Si 0.000 9.606 25.484", "Si 1.923 5.744 26.839", "Si 1.926 7.666 28.195", "Si -3.847 11.535 29.580", "Si -0.022 1.896 30.914", "Si -5.741 5.768 32.292", "Si -5.772 7.706 33.649", "Si 0.009 11.466 35.071", "Si -4.063 5.712 36.398", "Si -1.727 1.905 37.974", "Si -0.002 5.762 30.946", "Si -5.784 9.593 32.247", "Si -5.773 11.502 33.606", "Si -3.907 7.696 35.088", "Si -3.691 9.689 36.354", "Si -2.002 5.783 37.556", "Si -0.018 9.568 30.900", "Si 1.926 5.772 32.310", "Si 1.911 7.706 33.685", "Si -3.771 11.503 34.866", "Si -3.848 13.397 36.214", "Si -2.267 7.785 38.707", "Si -3.834 5.784 30.920", "Si 1.890 9.587 32.263", "Si -1.997 3.822 33.589", "Si 0.010 0.012 35.015", "Si 0.012 1.956 36.363", "Si -2.168 13.195 37.837", "Si -3.844 9.594 30.916", "Si -1.930 5.791 32.313", "Si -1.928 7.685 33.750", "Si -0.072 3.782 34.877", "Si -0.032 5.691 36.228", "Si -5.747 10.341 37.471", "Si -3.840 13.460 30.950", "Si -1.921 9.555 32.285", "Si -1.840 11.497 33.589", "Si 0.027 7.764 35.120", "Si 0.037 9.645 36.636", "Si 1.928 5.040 37.331", "Ni -5.861 9.662 39.691", "Ni 0.779 4.334 40.373", "Si -3.802 9.717 38.960", "Si -4.628 11.447 40.749", "Ni -2.969 8.458 42.410", "Ni -4.143 10.689 43.003", "Si -5.232 9.022 41.822", "Si 1.263 3.597 43.589", "Ni -0.466 6.515 39.768", "Ni -1.244 9.086 40.318", "Si 1.891 6.129 39.381", "Si 0.825 8.195 40.809", "Ni 2.346 5.218 42.394", "Ni 1.210 7.523 43.044", "Si 0.089 5.824 41.917", "Si -1.030 8.241 43.635", "Ni -2.566 11.567 39.612", "Ni -3.786 13.638 40.447", "Si -0.415 10.983 39.132", "Si -5.179 5.426 40.746", "Ni 0.052 9.830 42.382", "Ni -1.050 12.223 43.012", "Si -2.165 10.650 41.739", "Si -3.324 12.884 43.521", "Ni 2.879 8.185 39.696", "Ni -2.376 2.676 40.278", "Si -6.408 7.429 39.241", "Si -0.033 2.162 40.918", "Ni -6.016 6.835 42.350", "Ni 0.485 1.402 43.096", "Si 3.219 7.462 41.904", "Si -1.842 2.031 43.618", "Ni -3.042 5.229 39.689", "Ni -4.279 7.652 40.189", "Si -1.078 4.114 39.054", "Si -2.252 6.872 41.066", "Ni -0.762 3.649 42.432", "Ni -1.870 5.993 43.142", "Si -2.930 4.332 41.829", "Si -4.090 6.748 43.606", "Ni -1.899 9.864 37.856", "Ni -5.660 9.812 45.120", "Ni 0.883 4.401 45.786", "Si -3.396 9.184 44.576", "Si -4.540 11.441 46.317", "Ni -2.997 8.345 47.832", "Ni -5.662 9.812 50.557", "Ni 0.883 4.413 51.214", "Ni -4.153 10.652 48.504", "Si -3.394 9.131 50.017", "Si -5.266 9.025 47.302", "Si 1.271 3.621 49.037", "Si -4.553 11.446 51.802", "Ni -3.007 8.348 53.259", "Ni -4.162 10.658 53.937", "Si -5.272 9.029 52.725", "Si 1.272 3.640 54.471", "Ni -0.269 6.713 45.117", "Ni -1.424 9.052 45.796", "Si 1.985 6.023 44.569", "Si 0.834 8.346 46.332", "Ni 2.389 5.254 47.828", "Ni -0.272 6.728 50.559", "Ni -1.425 9.032 51.223", "Ni 1.233 7.555 48.509", "Si 1.997 6.041 50.020", "Si 0.123 5.926 47.297", "Si -1.034 8.247 49.049", "Si 0.834 8.366 51.802", "Ni 2.382 5.269 53.259", "Ni 1.227 7.579 53.937", "Si 0.117 5.949 52.725", "Si -1.038 8.259 54.471", "Ni -2.580 11.380 45.085", "Ni -3.731 13.657 45.746", "Si -0.329 10.685 44.543", "Si -1.472 12.988 46.323", "Ni 0.073 9.875 47.836", "Ni -2.580 11.353 50.559", "Ni -3.732 13.654 51.218", "Ni -1.078 12.191 48.509", "Si -0.315 10.665 50.019", "Si -2.190 10.575 47.287", "Si -3.342 12.871 49.044", "Si -1.473 12.986 51.803", "Ni 0.073 9.888 53.259", "Ni -1.082 12.198 53.937", "Si -2.192 10.569 52.725", "Si -3.347 12.879 54.471", "Ni 2.803 8.238 45.111", "Ni -2.222 2.855 45.793", "Si -6.454 7.588 44.573", "Si 0.059 2.181 46.320", "Ni -6.080 6.805 47.826", "Ni 2.806 8.269 50.560", "Ni -2.194 2.874 51.222", "Ni 0.459 1.401 48.505", "Si -6.474 7.587 50.016", "Si 3.204 7.461 47.295", "Si -1.810 2.081 49.048", "Si 0.065 2.207 51.802", "Ni -6.087 6.809 53.259", "Ni 0.458 1.419 53.937", "Si 3.197 7.489 52.725", "Si -1.807 2.100 54.471", "Ni -3.364 5.193 45.120", "Ni -4.494 7.520 45.782", "Si -1.099 4.472 44.618", "Si -2.240 6.822 46.326", "Ni -0.705 3.707 47.825", "Ni -3.352 5.193 50.558", "Ni -4.503 7.495 51.216", "Ni -1.845 6.022 48.505", "Si -1.086 4.501 50.016", "Si -2.967 4.398 47.293", "Si -4.109 6.712 49.042", "Si -2.245 6.828 51.801", "Ni -0.697 3.729 53.259", "Ni -1.852 6.039 53.937", "Si -2.962 4.410 52.725", "Si -4.117 6.719 54.471"], "doped": ["Si 3.535 7.681 7.876", "Si 0.033 1.907 9.161", "Si -5.743 5.756 10.522", "Si -5.772 7.681 11.881", "Si 0.005 11.530 13.241", "Si -3.835 5.756 14.602", "Si 1.942 9.606 15.963", "Si -1.900 3.831 17.324", "Si -0.315 3.832 7.876", "Si 0.033 5.756 9.162", "Si -5.744 9.606 10.521", "Si 1.927 3.831 11.881", "Si -3.845 7.681 13.241", "Si -3.835 9.606 14.602", "Si -1.907 5.756 15.962", "Si -1.901 7.680 17.323", "Si -0.315 7.681 7.876", "Si 0.033 9.606 9.162", "Si 1.956 5.756 10.521", "Si 1.928 7.681 11.881", "Si -3.845 11.530 13.241", "Si -3.835 13.455 14.602", "Si -1.907 9.606 15.963", "Si -1.901 11.530 17.324", "Si -0.315 11.531 7.876", "Si -3.817 5.756 9.162", "Si -1.894 1.907 10.521", "Si -1.922 3.831 11.881", "Si 3.855 7.681 13.241", "Si 0.015 1.906 14.602", "Si -1.908 13.455 15.962", "Si -5.750 7.680 17.323", "Si -4.165 7.681 7.876", "Si -3.817 9.606 9.162", "Si -1.894 5.756 10.521", "Si -1.922 7.681 11.881", "Si 0.005 3.831 13.241", "Si 0.015 5.756 14.602", "Si -5.757 9.606 15.963", "Si -5.750 11.530 17.324", "Si -4.164 11.531 7.877", "Si -3.816 13.456 9.162", "Si -1.894 9.606 10.521", "Si -1.922 11.530 11.881", "Si 0.005 7.681 13.241", "Si 0.015 9.606 14.602", "Si 1.942 5.755 15.963", "Si 1.949 7.680 17.323", "H 2.062 7.680 7.673", "H -7.448 7.681 6.503", "H 0.252 3.832 6.503", "H -1.788 3.831 7.673", "H -1.788 7.683 7.674", "H 0.252 7.680 6.504", "H -1.788 11.531 7.674", "H -3.599 3.832 6.503", "H -5.638 7.681 7.673", "H -3.597 7.682 6.503", "H -5.637 11.531 7.674", "H -3.597 11.531 6.504", "Si -3.823 15.379 18.684", "Si 0.034 1.905 20.045", "Si -1.888 13.456 21.408", "Si -5.731 7.682 22.770", "Si 0.046 11.528 24.124", "Si -3.800 5.752 25.484", "Si 1.981 9.604 26.857", "Si -1.867 3.829 28.223", "Si -3.786 15.372 29.569", "Si 0.027 3.831 18.686", "Si 0.034 5.757 20.046", "Si -5.738 9.604 21.405", "Si -5.730 11.529 22.765", "Si -3.804 7.683 24.132", "Si -3.796 9.610 25.494", "Si -1.874 5.743 26.841", "Si -1.862 7.671 28.186", "Si 0.061 3.837 29.587", "Si 0.027 7.680 18.683", "Si 0.034 9.604 20.044", "Si 1.961 5.756 21.408", "Si 1.968 7.681 22.770", "Si -3.803 11.529 24.125", "Si -3.795 13.451 25.487", "Si -1.866 9.612 26.852", "Si -1.859 11.538 28.219", "Si 0.058 7.657 29.548", "Si 0.027 11.530 18.685", "Si -3.816 5.756 20.046", "Si 1.961 9.604 21.406", "Si -1.881 3.830 22.764", "Si -3.804 15.381 24.132", "Si 0.053 1.909 25.493", "Si -1.869 13.456 26.849", "Si -5.714 7.684 28.206", "Si 0.062 11.533 29.592", "Si -3.823 7.680 18.683", "Si -3.816 9.604 20.044", "Si -1.889 5.757 21.407", "Si -1.881 7.681 22.770", "Si 0.046 3.828 24.124", "Si 0.053 5.748 25.487", "Si -5.720 9.614 26.856", "Si -5.710 11.535 28.227", "Si -3.776 7.685 29.548", "Si -3.823 11.530 18.685", "Si -3.815 13.455 20.046", "Si -1.888 9.603 21.405", "Si -1.881 11.527 22.764", "Si 0.046 7.679 24.132", "Si 0.056 9.607 25.491", "Si 1.982 5.746 26.846", "Si 1.989 7.667 28.204", "Si -3.776 11.538 29.588", "Si 0.058 1.898 30.923", "Si -5.665 5.774 32.310", "Si -5.676 7.703 33.682", "Si 0.088 11.529 35.111", "Si -3.959 5.748 36.530", "Si -1.642 1.924 37.984", "Si 0.064 5.765 30.955", "Si -5.693 9.575 32.249", "Si -5.682 11.492 33.580", "Si -3.816 7.704 35.149", "Si -3.678 9.719 36.392", "Si -1.799 5.759 37.573", "Si 0.049 9.566 30.906", "Si 2.002 5.773 32.305", "Si 2.013 7.710 33.673", "Si -3.707 11.510 34.873", "Si -3.773 13.400 36.223", "Ga -1.368 8.044 38.115", "Si -3.764 5.787 30.931", "Si 1.962 9.590 32.259", "Si -1.930 3.820 33.595", "Si 0.095 0.017 35.030", "Si 0.098 1.964 36.373", "Si -2.122 13.129 37.865", "Si -3.758 9.594 30.923", "Si -1.863 5.798 32.327", "Si -1.855 7.692 33.771", "Si 0.023 3.740 34.829", "Si 0.069 5.653 36.135", "Si -5.685 10.353 37.528", "Si -3.762 13.464 30.956", "Si -1.842 9.564 32.309", "Si -1.763 11.513 33.618", "Si 0.131 7.761 35.091", "Si 0.160 9.674 36.620", "Si 1.990 5.042 37.312", "Ni -5.772 9.667 39.708", "Ni 0.840 4.352 40.378", "Si -3.630 9.603 39.052", "Si -4.602 11.430 40.774", "Ni -2.998 8.436 42.435", "Ni -4.169 10.690 43.038", "Si -5.271 9.033 41.878", "Si 1.243 3.598 43.592", "Ni -0.498 6.495 39.726", "Ni -1.531 9.060 40.318", "Si 1.826 6.200 39.316", "Si 0.726 8.240 40.757", "Ni 2.327 5.223 42.398", "Ni 1.172 7.532 43.023", "Si 0.068 5.841 41.882", "Si -1.052 8.242 43.632", "Ni -2.543 11.578 39.671", "Ni -3.853 13.638 40.423", "Si -0.398 10.933 39.314", "Si -5.159 5.448 40.782", "Ni 0.007 9.827 42.342", "Ni -1.055 12.230 43.024", "Si -2.212 10.659 41.799", "Si -3.350 12.884 43.540", "Ni 2.858 8.201 39.709", "Ni -2.286 2.707 40.300", "Si -6.396 7.411 39.285", "Si 0.024 2.159 40.909", "Ni -6.060 6.831 42.375", "Ni 0.445 1.397 43.105", "Si 3.182 7.460 41.897", "Si -1.873 2.036 43.592", "Ni -3.030 5.189 39.682", "Ni -4.354 7.660 40.320", "Si -0.994 4.118 39.068", "Si -2.295 6.880 41.003", "Ni -0.758 3.651 42.411", "Ni -1.885 6.005 43.115", "Si -2.930 4.327 41.842", "Si -4.113 6.747 43.605", "Ni -1.848 10.194 37.762", "Ni -5.678 9.812 45.122", "Ni 0.864 4.407 45.780", "Si -3.410 9.178 44.593", "Si -4.557 11.441 46.318", "Ni -3.010 8.344 47.832", "Ni -5.669 9.813 50.557", "Ni 0.878 4.412 51.213", "Ni -4.164 10.651 48.506", "Si -3.400 9.131 50.018", "Si -5.280 9.026 47.303", "Si 1.259 3.620 49.037", "Si -4.558 11.445 51.802", "Ni -3.007 8.349 53.259", "Ni -4.162 10.658 53.937", "Si -5.272 9.029 52.725", "Si 1.272 3.640 54.471", "Ni -0.289 6.717 45.115", "Ni -1.433 9.054 45.796", "Si 1.961 6.034 44.560", "Si 0.817 8.346 46.333", "Ni 2.373 5.255 47.828", "Ni -0.280 6.728 50.558", "Ni -1.429 9.032 51.222", "Ni 1.220 7.556 48.512", "Si 1.990 6.040 50.019", "Si 0.108 5.929 47.297", "Si -1.045 8.245 49.049", "Si 0.829 8.364 51.802", "Ni 2.382 5.269 53.259", "Ni 1.227 7.579 53.937", "Si 0.117 5.949 52.725", "Si -1.038 8.259 54.471", "Ni -2.593 11.381 45.093", "Ni -3.758 13.656 45.756", "Si -0.344 10.682 44.535", "Si -1.484 12.987 46.325", "Ni 0.062 9.877 47.835", "Ni -2.586 11.353 50.559", "Ni -3.737 13.654 51.217", "Ni -1.086 12.192 48.511", "Si -0.321 10.666 50.018", "Si -2.201 10.575 47.291", "Si -3.352 12.869 49.043", "Si -1.477 12.986 51.803", "Ni 0.073 9.888 53.259", "Ni -1.082 12.198 53.937", "Si -2.192 10.569 52.725", "Si -3.347 12.879 54.471", "Ni 2.772 8.244 45.104", "Ni -2.237 2.857 45.776", "Si -6.482 7.586 44.585", "Si 0.039 2.183 46.314", "Ni -6.093 6.805 47.826", "Ni 2.798 8.268 50.560", "Ni -2.199 2.873 51.221", "Ni 0.446 1.400 48.502", "Si -6.483 7.589 50.016", "Si 3.185 7.466 47.292", "Si -1.820 2.081 49.048", "Si 0.061 2.205 51.802", "Ni -6.087 6.809 53.259", "Ni 0.458 1.419 53.937", "Si 3.197 7.489 52.725", "Si -1.807 2.100 54.471", "Ni -3.375 5.196 45.115", "Ni -4.514 7.516 45.786", "Si -1.115 4.480 44.597", "Si -2.256 6.823 46.326", "Ni -0.717 3.708 47.823", "Ni -3.359 5.193 50.559", "Ni -4.509 7.496 51.216", "Ni -1.858 6.022 48.505", "Si -1.094 4.501 50.014", "Si -2.977 4.396 47.287", "Si -4.120 6.711 49.043", "Si -2.250 6.827 51.802", "Ni -0.697 3.729 53.259", "Ni -1.852 6.039 53.937", "Si -2.962 4.410 52.725", "Si -4.117 6.719 54.471"]}, "notes_on_the_results": {"warnings": ["On some of the other sites r²SCAN's Fermi level reaches a band edge, which limits their shifts."]}, "run_times": ["r²SCAN relaxation in our DFT code, 36 runs (271 to 272 atoms): 418 to 1,222 s each on 16 vCPUs (AMD EPYC).", "search of the dopant's sites with the learned potential PET-MAD (271 atoms): 1,503 s on 16 vCPUs (AMD EPYC).", "r²SCAN single point in our DFT code, 14 runs (2 to 271 atoms): 3 to 535 s each on 16 vCPUs (AMD EPYC, Intel Xeon).", "r²SCAN single point in our DFT code, 19 runs (271 to 542 atoms): 241 to 1,028 s each on 32 vCPUs (AMD EPYC).", "HSE06 single point in our DFT code, 6 runs (271 atoms): 378 to 1,128 s each on 60 vCPUs (AMD EPYC, Intel Xeon).", "HSE06 single point in our DFT code, 6 runs (271 atoms): 433 to 601 s each on 32 vCPUs (AMD EPYC).", "r²SCAN relaxation in our DFT code, 5 runs (542 atoms): 586 to 853 s each on 60 vCPUs (AMD EPYC).", "r²SCAN band edges of a bulk crystal in our DFT code, 2 runs (2 atoms): 5 s each on 16 vCPUs (AMD EPYC).", "HSE06 band edges of a bulk crystal in our DFT code (2 atoms): 7 s on 16 vCPUs (AMD EPYC)."]}